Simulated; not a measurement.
{"formula": "Ca4Au3Ge", "space_group": "I4/mmm", "property": "electric field gradients and quadrupole couplings", "method": {"name": "r²SCAN", "program": "dft", "known_error": "These runs use's own PAW data, which differ from the ground state's."}, "notes": ["The gradients are for atoms at rest. Vzz is the tensor's principal value of largest size. A coupling is the size of eQVzz/h, for the isotope's tabulated quadrupole moment Q (Stone, IAEA, INDC(NDS)-0833, 2021). A site's number counts its element's sites in the structure's order.", "Spin–orbit coupling is left out, which can move the gradients at and beside Au. In our tests it moved some heavy elements' by next to nothing, and Bi's in Bi₂Se₃ by over half."], "caution": "Some of these results are doubtful; see the notes after them.", "structure": {"cell": {"a": 5.149, "c": 14.224}, "sites": [["Ca", "8g", 0, 0.5, 0.1228], ["Au", "2a", 0, 0, 0], ["Au", "4e", 0, 0, 0.2504], ["Ge", "2b", 0, 0, 0.5]], "relaxed_in": "r²SCAN", "starting_structure": "a calculated one from the Alexandria database"}, "values": {"sites": {"Ca": {"Vzz_1e21_V_per_m2": 0.63, "asymmetry": 0.68, "isotope": "43Ca", "quadrupole_coupling_size_MHz": 0.625, "highest_NQR_line_MHz": 0.127}, "Au1": {"Vzz_1e21_V_per_m2": 11.4, "asymmetry": 0.0, "Vzz_axis": "along c", "isotope": "197Au", "quadrupole_coupling_size_MHz": 151, "highest_NQR_line_MHz": 75.6}, "Au2": {"Vzz_1e21_V_per_m2": 0.62, "asymmetry": 0.0, "Vzz_axis": "along c", "isotope": "197Au", "quadrupole_coupling_size_MHz": 8.18, "highest_NQR_line_MHz": 4.09}, "Ge": {"Vzz_1e21_V_per_m2": 2.59, "asymmetry": 0.0, "isotope": "73Ge", "quadrupole_coupling_size_MHz": 12.3, "highest_NQR_line_MHz": 2.05}}}, "ground_state": {"method": "r²SCAN", "program": "dft", "energy_above_hull_meV_per_atom": 50, "magnetic_order": "none"}, "notes_on_the_results": {"notes": ["At Au2, a coarser mesh of k-points changes the gradient by 13%.", "By Löwdin's projections in the DFT code, Au1's d orbitals hold 9.72 electrons, and dxy + dx²−y² − (dxz + dyz)/2 − dz² is +0.01, with z along the axis of Vzz; Au2's d orbitals hold 9.71 electrons, and dxy + dx²−y² − (dxz + dyz)/2 − dz² is 0.00, with z along the axis of Vzz. These counts move charge from anions to cations, so they compare only between sites with like neighbours, and to about 0.03 electron. A positive imbalance makes Vzz more positive, but uneven p orbitals, which aren't counted, often outweigh it.", "The gradient at Au1 and Au2 is less sure than the known error says. Those of linear gold(I) were 11 to 38% too small, and those of square-planar gold(III) up to 1.9 mm/s off, most of all where the measured one is near zero.", "At Ca and Ge, a coarser mesh of k-points may change the gradient by up to a quarter, or by 0.04 × 10²¹ V/m² where it is small."]}, "run_times": {"this_property": ["r²SCAN single point with electric field gradients (8 atoms, 2,048 k-points): 1.8 min on 4 vCPUs (Intel Xeon).", "r²SCAN single point with electric field gradients on a coarser k-mesh as a check (8 atoms, 972 k-points): 78 s on 4 vCPUs (Intel Xeon).", "r²SCAN single point (8 atoms, 512 k-points): 24 s on 4 vCPUs (AMD EPYC).", "Together these used 14 vCPU-minutes."]}}